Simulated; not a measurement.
{"formula": "LiTl2RuCl6", "space_group": "P-3m1", "property": "electric field gradients and quadrupole couplings", "method": {"name": "r²SCAN+rVV10", "program": "dft", "known_error": "In our tests on 74 crystals, none a known magnet or with a U, 83 quadrupole couplings lay typically 10% from the measured ones, but small ones can be far off, and in four salts with nearly degenerate d orbitals Fe's Mössbauer splittings were mostly 1.6 to 3 times too large."}, "notes": ["The gradients are for atoms at rest. Vzz is the tensor's principal value of largest size. A coupling is the size of eQVzz/h, for the isotope's tabulated quadrupole moment Q (Stone, IAEA, INDC(NDS)-0833, 2021).", "Spin–orbit coupling is left out, which can move the gradients at and beside Tl. In our tests it moved some heavy elements' by next to nothing, and Bi's in Bi₂Se₃ by over half.", "We haven't compared a gradient at Tl with measurement, so the known error doesn't cover it.", "The gradients are those of the magnetic state, whose order, uneven filling of the orbitals or slight distortion can give a site a gradient or an asymmetry that the structure's symmetry forbids. Where it makes a site's atoms differ, the largest is given. An NQR line leaves out the hyperfine field of that order, which would split it.", "The remaining notes are on the crystal's structure and ground state.", "Without a U, the gap in r²SCAN+rVV10 of a compound with moments on an open d shell can be several times too narrow.", "The magnetic orders were compared without spin–orbit coupling, which is strong on Ru, and can change which is lowest.", "r²SCAN+rVV10 can choose the wrong magnetic order, or give one to a crystal that really has none."], "caution": "Some of these results are doubtful; see the notes after them.", "structure": {"cell": {"a": 6.829, "c": 5.883}, "sites": [["Li", "1a", 0, 0, 0], ["Tl", "2d", "1/3", "2/3", 0.2857], ["Ru", "1b", 0, 0, 0.5], ["Cl", "6i", 0.1634, 0.8366, 0.7327]], "relaxed_in": "r²SCAN+rVV10", "starting_structure": "a calculated one, made by putting other elements into a structure from the Materials Project or the Crystallography Open Database and relaxing it with the learned potential PET-OMat"}, "values": {"sites": {"Li": {"Vzz_1e21_V_per_m2": 0.033, "asymmetry": 0.02, "isotope": "7Li", "quadrupole_coupling_size_MHz": 0.032, "highest_NQR_line_MHz": 0.016}, "Tl": {"Vzz_1e21_V_per_m2": 2.29, "asymmetry": 0.89}, "Ru": {"Vzz_1e21_V_per_m2": 16.4, "asymmetry": 0.93, "isotope": "101Ru", "quadrupole_coupling_size_MHz": 182, "highest_NQR_line_MHz": 48.7}, "Cl": {"Vzz_1e21_V_per_m2": 13.5, "asymmetry": 0.26, "Vzz_axis": "towards a neighbouring Ru", "isotope": "35Cl", "quadrupole_coupling_size_MHz": 26.6, "highest_NQR_line_MHz": 13.4}}}, "ground_state": {"method": "r²SCAN+rVV10", "program": "dft", "energy_above_hull_meV_per_atom": 8, "magnetic_order": "antiferromagnetic"}, "notes_on_the_results": {"notes": ["By Löwdin's projections, Cl's p orbital along the axis of Vzz holds 1.66 electrons, and the two across it 1.88 each on average. These counts move charge from anions to cations, so they compare only between sites with like neighbours, and to about 0.03 electron. In our tests such counts followed large changes of a gradient, but not always those of about 10%.", "Where the asymmetry is near 1, Vzz's sign and axis say little.", "The remaining notes are on the crystal's structure and ground state.", "In its magnetic order, a distortion strains the crystal by up to 0.9% and shifts atoms by up to 0.02 Å, which is averaged out in the structure that is given."]}, "run_times": {"this_property": ["r²SCAN+rVV10 single point with electric field gradients (20 atoms, 144 k-points, spin-polarised): 2.3 min on 16 vCPUs (Intel Xeon).", "r²SCAN+rVV10 single point (20 atoms, 144 k-points, spin-polarised): 2.9 min on 16 vCPUs (Intel Xeon).", "Together these used 83 vCPU-minutes."]}}